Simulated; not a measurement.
{"formula": "ScPd2Au6", "space_group": "C2/m", "property": "orbital make-up of the electronic states", "method": {"name": "r²SCAN, with Löwdin's projections of the states", "program": "our DFT code", "known_error": "In our tests on 61 crystals, our DFT code and VASP agreed within 0.05 eV on a centre and 1 point on a share nine times in ten, but another choice of orbitals often changes a share by 10 to 60% of itself, and typically moves a centre by 0.1 eV, or by 0.3 for an early metal's d and 0.7 for a metal's p."}, "notes": ["Our DFT code projects the states on free atoms' orbitals, made orthogonal by Löwdin's method, and our own script averages over energy, so counts and shares are approximate.", "A shell's centre is the mean energy of the middle 80% of its filled states, over all its element's atoms, and its marks are the means around their 10% and 90% points. Its count includes its share of the bonds, so a formally empty shell has one too.", "Energies are from the Fermi level, and states are counted down to −12 eV, or −17 for Sc 3d. A shell may have gaps between its marks, so its centre is a mean and needn't be a level. Weight in a distant band can pull a mark far out, and the centre too.", "Densities of states are of both spins, and are converged to about 5%, except beside narrow peaks and in dips. Those at the Fermi level are averaged over about 0.1 eV, so beside a steep edge they take in its tail.", "The d shell of Sc is wide enough to take in part of the neighbours' states, so its weight in the filled states and at the Fermi level can be too high.", "These states are calculated without spin–orbit coupling, which would split Au 5d."], "caution": "Some of these results are doubtful; see the notes after them.", "structure": {"cell": {"a": 12.359, "b": 3.998, "c": 6.551, "beta": 108.54}, "sites": [["Sc", "2a", 0, 0, 0], ["Pd", "4i", 0.4479, 0, 0.6753], ["Au", "4i", 0.1084, 0, 0.6673], ["Au", "4i", 0.2218, 0, 0.3358], ["Au", "4i", 0.3359, 0, 0.9939]], "relaxed_in": "r²SCAN", "starting_structure": "a calculated one from the Alexandria database"}, "values": {"filled_shells": {"Sc 3d": {"electrons_per_atom": 1.8, "centre_eV": -3.18, "lower_mark_eV": -6.1, "upper_mark_eV": -0.4}, "Pd 4d": {"electrons_per_atom": 9.4, "centre_eV": -2.65, "lower_mark_eV": -5.1, "upper_mark_eV": -1.4}, "Au 5d": {"electrons_per_atom": 9.7, "centre_eV": -4.53, "lower_mark_eV": -6.3, "upper_mark_eV": -2.4}}, "states_at_the_fermi_level_per_eV_per_atom": 0.29, "mean_states_per_eV_per_atom_in_ranges_from_the_fermi_level": {"−1.5 to 0 eV": 0.45, "−0.3 to 0 eV": 0.3, "0 to 0.3 eV": 0.29, "0 to 1.5 eV": 0.38}, "shares_at_the_fermi_level_percent": {"Sc 3d": 18, "Au 5d": 17, "Pd 4d": 14, "the rest": 51}, "states_at_the_fermi_level_per_eV_per_atom_of_its_element": {"Sc 3d": 0.48, "Pd 4d": 0.18, "Au 5d": 0.074}}, "ground_state": {"method": "r²SCAN", "program": "our DFT code", "energy_above_hull_meV_per_atom": 5, "magnetic_order": "none"}, "notes_on_the_results": {"notes": ["Within 1.5 eV of the Fermi level the density of states, per eV and atom and averaged over about 0.1 eV, is highest (1.01) at the lower end of that range. Within 1.5 eV of the Fermi level it is lowest (0.28) at +0.20 eV.", "The rest of the states lies in shells that aren't named, such as most elements' outer s, or in no orbital, as between the atoms. At the Fermi level it is so large that the named shells are a poor description. Most metals' empty p shells aren't projected on, so their neighbours' counts and shares take in part of that weight."]}, "run_times": {"this_property": ["Our DFT code, r²SCAN single point with density of states (9 atoms, 486 k-points, 3,179-point k-mesh for the density of states): 50 s on 16 vCPUs (AMD EPYC)."]}}